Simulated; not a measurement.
{"formula": "NaInTa(PO4)3", "space_group": "R3c", "property": "electric field gradients and quadrupole couplings", "method": {"name": "r²SCAN", "program": "dft", "known_error": "In our tests on 74 crystals, 83 quadrupole couplings of various elements lay typically 10% from the measured ones, and within 25% four times in five, though small ones can be far off."}, "notes": ["The gradients are for atoms at rest. Vzz is the tensor's principal value of largest size. A coupling is the size of eQVzz/h, for the isotope's tabulated quadrupole moment Q (Stone, IAEA, INDC(NDS)-0833, 2021). A site's number counts its element's sites in the structure's order.", "Spin–orbit coupling is left out, which can move the gradients at and beside In and Ta. In our tests it moved some heavy elements' by next to nothing, and Bi's in Bi₂Se₃ by over half.", "The remaining notes are on the crystal's structure and ground state.", "In a wide-gap oxide of Ti, V, Nb, Ta, Mo or W, the gap in r²SCAN is typically 0 to 15% below the measured edge of absorption, by our tests."], "values": {"sites": {"Na": {"Vzz_1e21_V_per_m2": -0.7, "asymmetry": 0.0, "isotope": "23Na", "quadrupole_coupling_size_MHz": 1.76, "highest_NQR_line_MHz": 0.879}, "In": {"Vzz_1e21_V_per_m2": 2.69, "asymmetry": 0.0, "Vzz_axis": "along c", "isotope": "115In", "quadrupole_coupling_size_MHz": 50.3, "highest_NQR_line_MHz": 8.38}, "Ta": {"Vzz_1e21_V_per_m2": -7.2, "asymmetry": 0.0, "isotope": "181Ta", "quadrupole_coupling_size_MHz": 552, "highest_NQR_line_MHz": 118}, "P": {"Vzz_1e21_V_per_m2": -3.75, "asymmetry": 0.63}, "O1": {"Vzz_1e21_V_per_m2": 9.98, "asymmetry": 0.22, "isotope": "17O", "quadrupole_coupling_size_MHz": 6.18, "highest_NQR_line_MHz": 1.84}, "O2": {"Vzz_1e21_V_per_m2": 9.74, "asymmetry": 0.27, "isotope": "17O", "quadrupole_coupling_size_MHz": 6.03, "highest_NQR_line_MHz": 1.78}, "O3": {"Vzz_1e21_V_per_m2": 9.98, "asymmetry": 0.32, "isotope": "17O", "quadrupole_coupling_size_MHz": 6.18, "highest_NQR_line_MHz": 1.82}, "O4": {"Vzz_1e21_V_per_m2": 10.3, "asymmetry": 0.09, "isotope": "17O", "quadrupole_coupling_size_MHz": 6.35, "highest_NQR_line_MHz": 1.9}}}, "structure": {"cell": {"a": 8.777, "c": 22.171}, "sites": [["Na", "6a", 0, 0, 0.001], ["In", "6a", 0, 0, 0.1417], ["Ta", "6a", 0, 0, 0.3517], ["P", "18b", 0.0433, 0.3709, 0.4119], ["O", "18b", 0.0067, 0.2053, 0.6885], ["O", "18b", 0.0363, 0.1892, 0.4101], ["O", "18b", 0.1473, 0.4752, 0.7488], ["O", "18b", 0.1583, 0.4706, 0.4687]], "relaxed_in": "r²SCAN", "starting_structure": "a calculated one from the Materials Project"}, "ground_state": {"method": "r²SCAN", "program": "dft", "energy_above_hull_meV_per_atom": 21, "magnetic_order": "none"}, "notes_on_the_results": {"notes": ["By Löwdin's projections, In's p orbital along the axis of Vzz holds 0.37 electrons, and the two across it 0.38 each on average. These counts move charge from anions to cations, so they compare only between sites with like neighbours, and to about 0.03 electron. In our tests an imbalance of under 0.2 electron followed the gradient poorly."]}, "run_times": {"this_property": ["r²SCAN single point with electric field gradients (36 atoms, 108 k-points): 25 s on 16 vCPUs (Intel Xeon).", "r²SCAN single point (36 atoms, 108 k-points): 25 s on 16 vCPUs (Intel Xeon).", "Together these used 13 vCPU-minutes."]}}